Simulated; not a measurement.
{"formula": "Hf2Ti4TaNb2", "space_group": "P-1", "property": "plasma frequency and Fermi velocity", "method": {"name": "r²SCAN", "program": "The DFT code and BoltzTraP2 26.3.1", "known_error": "In our tests on 28 metals, its plasma frequencies missed the measured ones by 13% in the median and were mostly too high, most of all in the magnets Fe and FeSn, at 1.7 and 2.6 times the measured."}, "notes": ["BoltzTraP2 interpolated the bands from 4996 irreducible k-points. The sums over the Fermi surface are at 300 K, without spin–orbit coupling. The plasma frequency is Drude's, unscreened. All electrons are taken to have one mean free path λ, which isn't calculated. Correlations that make electrons heavier are left out."], "structure": {"cell": {"a": 5.141, "b": 5.292, "c": 7.276, "alpha": 81.16, "beta": 74.45, "gamma": 62.45}, "sites": [["Hf", "2i", 0.2994, 0.3543, 0.0559], ["Ti", "2i", 0.2545, 0.9078, 0.3185], ["Ti", "2i", 0.3419, 0.6777, 0.6746], ["Ta", "1a", 0, 0, 0], ["Nb", "2i", 0.1798, 0.2673, 0.6122]], "relaxed_in": "r²SCAN", "starting_structure": "a calculated one from the Alexandria database"}, "values": {"plasma_frequency_eV": 2.33, "rms_fermi_velocity_1e5_m_per_s": 1.93, "resistivity_times_mean_free_path_1e-16_ohm_m2": 19.3, "lowest_plasma_frequency_eV": 1.81, "highest_plasma_frequency_eV": 2.94, "resistivity_times_mean_free_path_along_best_axis_1e-16_ohm_m2": 13.2, "resistivity_times_mean_free_path_along_worst_axis_1e-16_ohm_m2": 27.9}, "ground_state": {"method": "r²SCAN", "program": "dft", "energy_above_hull_meV_per_atom": 86, "magnetic_order": "none"}, "notes_on_the_results": {"notes": ["The plasma frequency is 2.94 eV at 17° from [110], 2.07 at 18° from [1−11] and 1.81 at 7° from [1−1−1], with a root mean square of 2.33. On their own k-mesh, these sums have 1.05 states per eV and atom at the Fermi level.", "The resistivity times λ is 13.2 × 10⁻¹⁶ Ω m² at 17° from [110], 22.8 at 23° from [1−11] and 27.9 at 8° from [1−1−1], with a harmonic mean of 19.3."]}, "run_times": {"this_property": ["r²SCAN single point with band energies, 9 runs (9 atoms, 320 k-points): from 16 s (bands at 244 k-points) to 39 s (bands at 1,684 k-points) on 16 vCPUs (AMD EPYC), summing to 4.3 min.", "BoltzTraP2, band interpolation and Boltzmann transport, 3 runs (9 atoms, 7 bands): from 4 s (244 irreducible k-points) to 13 s (1,684 irreducible k-points) on 4 vCPUs (AMD EPYC), summing to 22 s.", "BoltzTraP2, band interpolation and Boltzmann transport (9 atoms, 7 bands, 4,996 irreducible k-points): 65 s on 32 vCPUs (AMD EPYC).", "Together these used 1.8 vCPU-hours."]}}